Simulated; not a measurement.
{"fragment": "H2", "formula": "H2", "covered_by": "acac*, 4 in the cell, or 2.5 a nm²", "abbreviations": {"acac": "acetylacetonate, C5H7O2"}, "face": "Rh(111)", "about": "Part of a network of reactions for the thermal atomic layer deposition of Rh on itself. The slab was cut from the crystal at rev-vdW-DF2's lattice (a = 3.811 Å), and is 6.6 Å thick, with its lowest 50% of atoms held. In rev-vdW-DF2's tests of this slab with Cl, CO and an adatom, a finer k-mesh than the energies' moved an energy of adsorption by up to 0.01 eV (0.6%), a wider cell (where the site was the same) by 0.04 eV (2.1%), and more held layers by 0.06 eV (3.0%), where the percentages are of those energies' mean size. The clean slab has no moment in rev-vdW-DF2, but r²SCAN+rVV10 has a magnetic state that is 3 meV an atom lower, which isn't used.", "method": "Plane-wave PAW DFT in our DFT code. rev-vdW-DF2 made the structures and vibrations, from starts that learned potentials proposed, and r²SCAN+rVV10, optB88-vdW and RPBE are single points on those structures. optB88-vdW is close kin to rev-vdW-DF2, so their agreement shows little. RPBE has no dispersion, so it binds large fragments too weakly, to the slab and to each other. A star marks what is adsorbed. Energies are electronic, with no zero-point energy unless they say so. PET-MAD ran with D3 dispersion. The slab is Rh100, with its lowest 50 atoms held, in a cell of 1.57 nm² by 25 Å, with a dipole correction. Its k-mesh is 2×2 shifted for structures and 3×3 for energies, which are extrapolated from a Gaussian smearing of 0.2 eV. Each energy had a search for lower electronic states. rev-vdW-DF2's also tested for a magnet, and the other methods have spin only where it found one. In a bond or a structure the slab's atoms are marked (s) and the layer's (l), and z is from the slab's highest atom under the layer alone. Atoms count as bonded within 1.22 times the sum of their covalent radii plus 0.1 Å, and hollows of different stacking aren't told apart. Wavenumbers are with the slab held still, so by the reduced mass the stretch of a bond to one of its atoms is too low, by up to about half where that atom is much the lighter. The layer is held still too, so the stretch of a heavy atom's bond to one of its light atoms can be several times too low. The layer's copies are spectators, and whatever the equation names is added to them. Every structure has that same count, which stay whole on the slab but are arranged anew, and its energy is taken against the layer alone, as its own search arranged it, which needn't be the lowest way. What is added can squeeze the spectators into the rest of a small cell, which can cost more than on a wide face at this coverage. Only a metal atom that is added, bare or in a complex, may bond to spectators, and not if one of its ligands is their like. Any other bond to one counts as another species, and so as another step. Whether such a layer would form, or last at a process's temperature, isn't tested here.", "the_layer_alone_in_rev-vdW-DF2": {"copies_by_their_bonds": {"C to 1 Rh (×3); O to 1 Rh; O to 2 Rh": 3, "C to 1 Rh (×2); O to 1 Rh; O to 2 Rh": 1}}, "known_errors": ["Against 9 binding energies of H, O and small molecules on Ru, Rh and Ir, derived from measurements, the mean absolute error was 0.33 eV (29% of the mean size) in rev-vdW-DF2, 0.49 (43%) in r²SCAN+rVV10, 0.33 (29%) in optB88-vdW and 0.29 (25%) in RPBE. In rev-vdW-DF2, all of them were too strong. RPBE's error is mostly that of NH₃ and two alkanes, which it binds too weakly or not at all. In rev-vdW-DF2, 7 differences between them of over 0.2 eV (0.61 on average) were 25% off, and 100% had the right sign. So rev-vdW-DF2 missed our pass mark (0.2 eV and 25%, with differences under 50% off and 85% right in sign). Trends between faces are barely tested. No measured case had a halogen, a precursor or a large ligand, or was on Mo or a compound.", "That check is of clean faces. Among spectators only two values were checked, water's binding among O on Ru and CO's barrier to burning among O on Rh (with 0.44 of a layer, against the measured 0.5), and the mean absolute error was 0.18 eV (20% of the mean size) in rev-vdW-DF2, 0.33 (37%) in r²SCAN+rVV10, 0.18 (21%) in optB88-vdW and 0.27 (30%) in RPBE. These are too few for a pass.", "A lower arrangement may exist. A fragment that is no step's reactant has seldom had such a start.", "Of 161 random states and tops on covered faces, a search twice as long from another seed found one lower by over 0.1 eV for 29 (18%), by 1.12 eV at most, and only a higher one for 25. It found one for 1 of the 2 that had none.", "In 14 random cases with no spin in the narrower cells, VASP's r²SCAN+rVV10 gave the saddles' heights over their two ends within 0.008 eV of this program's on average (1.0% of their mean size), and 0.04 eV at worst."], "search": "The learned potential PET-MAD relaxed 56 starts, and then 32 changes to the lowest. The starts brought the free molecule down onto the layer or into a hole in it, or took its poses from the clean face, so a lower form may lie behind a barrier. Some were set aside, as it broke up (4 starts). Another learned potential relaxed the lowest again. DFT relaxed 5 of the proposed structures.", "reaction": "H2(g) → H2*", "its_energy_eV": {"covered": {"rev-vdW-DF2": -0.35, "r²SCAN+rVV10": -0.52, "optB88-vdW": -0.29, "RPBE": -0.02, "range": "0.50 eV, 169% of their mean size (0.23 eV without RPBE)", "signs": "too near zero to tell"}, "clean": {"rev-vdW-DF2": -0.47, "r²SCAN+rVV10": -0.65, "optB88-vdW": -0.39, "RPBE": -0.22}}, "rise_from_the_clean_face_eV": {"rev-vdW-DF2": 0.12, "r²SCAN+rVV10": 0.13, "optB88-vdW": 0.1, "RPBE": 0.2, "range": "0.10 eV, 73% of their mean size (0.03 eV without RPBE)", "signs": "agree"}, "entrance": "PET-MAD pressed the molecule through the layer onto the slab and lifted it off in several ways, and DFT relaxed only the highest point of the lowest one or two, with the height of its centre held and springs that keep its bonds from stretching far, which can raise it. A point whose layer then moved by over 0.8 Å is passed over, so the easiest way in may be lower. It lay 5.7 Å from the slab, and at -0.11 eV against the free molecule in rev-vdW-DF2. So no clear barrier over the gas was seen, but the potential may hide one further in. The layer moved by up to 0.5 Å in that relaxation, so a point further in may lie higher.", "in_rev-vdW-DF2": {"bonded": "H to 1 Rh (×2)", "bonded_on_the_clean_face": "H to 1 Rh (×2)", "bonds_to_the_slab_Å": {"H1–Rh(s)": [1.7], "H2–Rh(s)": [1.7]}, "own_bonds_Å": {"H1–H2": 0.9}, "bader_charge_e": 0.04, "bader_charges_e": {"H1": 0.02, "H2": 0.03}, "work_function_eV": {"the_layer_alone": 4.24, "with_it": 4.2}, "wavenumbers_cm-1": "220 293 400 845 1715 2482", "to_the_nearest_spectators_Å": ["H1–H(l) 2.24", "H1–H(l) 2.41", "H1–O(l) 2.60"], "structure_Å": "H1 0.00 0.00 1.54; H2 -0.50 0.75 1.49; Rh(s) -0.24 0.27 -0.12; H(l) -1.14 -1.25 3.01; H(l) 1.60 -1.46 2.60; O(l) 2.35 1.09 1.81"}, "notes": ["Some of the clean face's values are from a cell of another width."], "doubts": ["Some of these results are doubtful; see the notes after them."], "notes_on_the_results": {"doubts": ["On PET-MAD 30 of 40 starts of H2* on the clean face broke up, so it may split as it lands. Its state is only the lowest that stayed whole."]}, "run_times": ["a search for a fragment's layers with the learned potential PET-MAD (226 atoms): 5,466 s on 16 vCPUs (AMD EPYC).", "anneals by molecular dynamics, and relaxations with a learned potential, and not DFT (156 atoms): 115 s on one shared H100.", "relaxations with a learned potential, and not DFT, 2 runs (156 to 158 atoms): 2 to 3 s each on one shared H100.", "rev-vdW-DF2 relaxation of a slab in our DFT code, 9 runs (156 to 158 atoms): 207 to 708 s each on 16 vCPUs (AMD EPYC, Intel Xeon).", "a run of our DFT code that needed more memory (156 atoms): 951 s on 16 vCPUs (AMD EPYC).", "rev-vdW-DF2 single point on a slab in our DFT code, with a search for lower electronic states (156 atoms): 466 s on 32 vCPUs (AMD EPYC).", "a search for a fragment's poses with the learned potential PET-MAD (102 atoms): 311 s on 16 vCPUs (AMD EPYC).", "a search for a fragment's poses among spectators with the learned potential PET-MAD (158 atoms): 1,115 s on 16 vCPUs (AMD EPYC).", "rev-vdW-DF2 single point on a slab in our DFT code, with a search for lower electronic states, 4 runs (156 to 158 atoms): 61 to 1,650 s each on 16 vCPUs (AMD EPYC).", "r²SCAN+rVV10 single point on a slab in our DFT code, with a search for lower electronic states, 3 runs (156 to 158 atoms): 359 to 1,235 s each on 16 vCPUs (AMD EPYC, Intel Xeon).", "optB88-vdW single point on a slab in our DFT code, with a search for lower electronic states, 3 runs (156 to 158 atoms): 134 to 192 s each on 16 vCPUs (AMD EPYC, Intel Xeon).", "RPBE single point on a slab in our DFT code, with a search for lower electronic states, 3 runs (156 to 158 atoms): 103 to 135 s each on 16 vCPUs (AMD EPYC).", "rev-vdW-DF2 force constants of an adsorbate by finite differences in our DFT code (158 atoms): 695 s on 16 vCPUs (AMD EPYC).", "rev-vdW-DF2 relaxation with a molecule's height held in our DFT code, with the learned potential PET-MAD choosing the steps, 2 runs (158 atoms): 225 to 445 s each on 16 vCPUs (AMD EPYC, Intel Xeon)."]}